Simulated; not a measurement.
{"formula": "V4InAlC2", "space_group": "P-6m2", "property": "relaxed structure and formation energy", "method": {"name": "r²SCAN", "program": "dft", "known_error": "On alloys and other crystals with few anions or none in our tests, it missed measured formation enthalpies by 0.05 eV per atom and volumes by 1.5% on average. Its competing phases and elements may have used any of our builds. Put on one zero, their energies agreed within 0.13 meV per atom in nine of ten, but about one magnetic run in fifty ended in another state."}, "notes": ["A learned potential took the relaxation's first steps, and DFT finished it. No distortion of lower symmetry was looked for, except any that an order of spins or orbitals brings, so the crystal may be unstable against one.", "The hull is built from a list of measured and predicted phases of these elements, in the same method. Most of those were relaxed by a learned potential and then loosely by DFT, which in a few left the potential's cell as it was.", "In our tests the cohesive energies of 22 transition metals missed by 0.4 eV per atom on average, and a compound carries its elements' errors in proportion.", "The states at the Fermi level are averaged over about 0.1 eV.", "A label such as V1 counts that element's sites, in the structure's order.", "Our list of phases has no other structure of this formula, so none was compared."], "values": {"formation_energy_eV_per_atom": -0.501, "energy_above_hull_meV_per_atom": 15, "cohesive_energy_eV_per_atom": 5.49, "band_gap_eV": 0.0, "states_at_fermi_level_per_eV_per_atom": 0.61, "unenhanced_sommerfeld_coefficient_mJ_per_K2_per_mol_of_atoms": 1.44, "density_g_per_cm3": 6.11, "volume_Å3_per_atom": 12.55, "magnetic_order": "none", "dimensions_of_bonding": 3, "is_polar": false, "nearest_neighbours_Å": {"V–C": 2.01, "V–Al": 2.74, "V–In": 2.9}, "neighbours": {"V1": "3 C at 2.02 Å, 3 Al at 2.74 Å and 9 V (3 at 2.75 and 6 at 2.95 Å)", "V2": "3 C at 2.01 Å, 9 V (3 at 2.75 and 6 at 2.95 Å) and 3 In at 2.90 Å", "In": "6 V at 2.90 Å and 6 In at 2.95 Å [anticuboctahedron]", "Al": "6 V at 2.74 Å and 6 Al at 2.95 Å [anticuboctahedron]", "C": "6 V (3 at 2.01 and 3 at 2.02 Å) [CV₆ octahedron, angles 86 to 94°]"}, "lowest_mixture_of_other_formulas": [{"formula": "V2AlC", "space_group": "P6_3/mmc", "share_of_atoms": 0.35, "formation_energy_eV_per_atom": -0.59, "structure_is_from": "the Materials Project"}, {"formula": "V12Al3C8", "space_group": "P6_3/mcm", "share_of_atoms": 0.287, "formation_energy_eV_per_atom": -0.636, "structure_is_from": "the Materials Project"}, {"formula": "V2C", "space_group": "Pnma", "share_of_atoms": 0.188, "formation_energy_eV_per_atom": -0.572, "structure_is_by_analogy": true}, {"formula": "V2In5", "space_group": "P4/mbm", "share_of_atoms": 0.175, "formation_energy_eV_per_atom": -0.106, "structure_is_by_analogy": true}], "energy_above_that_mixture_meV_per_atom": 15}, "structure": {"cell": {"a": 2.95, "c": 13.326}, "sites": [["V", "2g", 0, 0, 0.3389], ["V", "2h", "1/3", "2/3", 0.1765], ["In", "1a", 0, 0, 0], ["Al", "1d", "1/3", "2/3", 0.5], ["C", "2i", "2/3", "1/3", 0.2568]], "relaxed_in": "r²SCAN", "before_relaxation": {"source": "a calculated one, made by putting other elements into a structure from the Materials Project or the Crystallography Open Database and relaxing it with the learned potential PET-OMat", "space_group": "P-6m2", "cell": {"a": 2.97, "c": 13.362}, "sites": [["V", "2g", 0, 0, 0.3394], ["V", "2h", "1/3", "2/3", 0.1766], ["In", "1a", 0, 0, 0], ["Al", "1d", "1/3", "2/3", 0.5], ["C", "2i", "2/3", "1/3", 0.2571]]}}, "notes_on_the_results": {"notes": ["Through its 3 C, each V shares edges with 3 V, and corners with 9 V (V–C–V 94 to 179°). That count leaves out In and Al.", "The formation energy is relative to bcc V, tetragonal In, fcc Al and graphite.", "The V₂C in the mixture lies 9 meV per atom below a measured form, which is in space group Pbcn (COD 1533881).", "No lower state came from starting with parallel or opposed spins."]}, "run_times": {"relaxation_and_ground_state": ["r²SCAN single point, 12 runs: from 6 s (8 atoms, 432 k-points, light settings) to 38 s (16 atoms, 288 k-points, spin-polarised, light settings) on 4 vCPUs (AMD EPYC), summing to 2.8 min.", "r²SCAN single point, 4 runs (16 atoms, spin-polarised, light settings): from 13 s (216 k-points) to 27 s (288 k-points) on 16 vCPUs (AMD EPYC), summing to 71 s.", "r²SCAN relaxation (8 atoms, 507 k-points, 5 steps): 15 s on 4 vCPUs (AMD EPYC).", "r²SCAN single point with band energies (8 atoms, 507 k-points, bands at 174 k-points): 16 s on 4 vCPUs (AMD EPYC).", "Together these used 32 vCPU-minutes."]}}